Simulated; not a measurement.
{"formula": "Li2NiP2", "space_group": "P4/mbm", "property": "relaxed structure and formation energy", "method": {"name": "r²SCAN", "program": "dft", "known_error": "On compounds other than oxides and halides in our tests, it missed measured formation enthalpies by 0.06 eV per atom and volumes by 1.6% on average. Its competing phases and elements may have used any of our builds. Put on one zero, their energies agreed within 0.13 meV per atom in nine of ten, but about one magnetic run in fifty ended in another state."}, "notes": ["A learned potential took the relaxation's first steps, and DFT finished it. No distortion of lower symmetry was looked for, except any that an order of spins or orbitals brings, so the crystal may be unstable against one.", "The hull is built from a list of measured and predicted phases of these elements, in the same method. Most of those were relaxed by a learned potential and then loosely by DFT, which in a few left the potential's cell as it was.", "In our tests the cohesive energies of 22 transition metals missed by 0.4 eV per atom on average, and a compound carries its elements' errors in proportion.", "The states at the Fermi level are averaged over about 0.1 eV.", "The formation energy is relative to bcc Li, ferromagnetic fcc Ni and black P (measured enthalpies usually start from red P or else from white P, which lies higher)."], "values": {"formation_energy_eV_per_atom": -0.688, "energy_above_hull_meV_per_atom": 10, "cohesive_energy_eV_per_atom": 3.6, "band_gap_eV": 0.0, "states_at_fermi_level_per_eV_per_atom": 0.29, "unenhanced_sommerfeld_coefficient_mJ_per_K2_per_mol_of_atoms": 0.69, "density_g_per_cm3": 3.33, "volume_Å3_per_atom": 13.4, "magnetic_order": "none", "dimensions_of_bonding": 3, "is_polar": false, "nearest_neighbours_Å": {"Ni–P": 2.2, "Li–P": 2.57}, "neighbours": {"Li": "6 P (2 at 2.57 and 4 at 2.73 Å)", "Ni": "4 P at 2.20 Å [NiP₄ square]", "P": "2 Ni at 2.20 Å, 1 P at 2.23 Å and 6 Li (2 at 2.57 and 4 at 2.73 Å)"}, "shortest_distances_of_other_pairs_Å": {"Li–Li": 2.78, "Li–Ni": 2.95}, "lowest_mixture_of_other_formulas": [{"formula": "LiNiP", "space_group": "Pnma", "share_of_atoms": 0.6, "formation_energy_eV_per_atom": -0.72, "structure_is_by_analogy": true}, {"formula": "LiP", "space_group": "P2_1/c", "share_of_atoms": 0.4, "formation_energy_eV_per_atom": -0.612, "structure_is_from": "the Materials Project"}], "energy_above_that_mixture_meV_per_atom": -11}, "structure": {"cell": {"a": 5.691, "c": 4.136}, "sites": [["Li", "4g", 0.1725, 0.6725, 0], ["Ni", "2b", 0, 0, 0.5], ["P", "4h", 0.3615, 0.8615, 0.5]], "relaxed_in": "r²SCAN", "before_relaxation": {"source": "a calculated one from the Alexandria database", "space_group": "P4/mbm", "cell": {"a": 5.737, "c": 4.122}, "sites": [["Li", "4g", 0.1725, 0.6725, 0], ["Ni", "2b", 0, 0, 0.5], ["P", "4h", 0.3622, 0.8622, 0.5]]}}, "notes_on_the_results": {"notes": ["Through its 6 P, Li shares faces with 3 Li, edges with 6 Li and 4 Ni, and corners with 8 Li (Li–P–Li 148°) and 4 Ni. Through its 4 P, Ni shares edges with 8 Li, and corners with 8 Li and 4 Ni (Ni–P–Ni 132°).", "The crystal lies 10 meV per atom above another structure of this formula, one from our own calculations in space group P2_1/c. That structure has a formation energy of −0.698 eV per atom and 13.5 Å³ per atom, and is listed with 10 atoms in its primitive cell. On its own mesh of k-points, that structure's gap is zero in r²SCAN.", "The relaxed crystal is itself among the listed phases, one from Alexandria.", "No lower state came from starting with parallel or opposed spins.", "Its electrons could fill whole bands, but these overlap the next by at least 1.16 eV."]}, "run_times": {"relaxation_and_ground_state": ["The learned potential PET-OMat, first guess at the structure, which DFT may not use (10 atoms): 10 s on 4 vCPUs (AMD EPYC).", "r²SCAN single point, 10 runs: from 7 s (10 atoms, 216 k-points, light settings) to 19 s (20 atoms, 108 k-points, spin-polarised, light settings) on 4 vCPUs (Intel Xeon), summing to 1.8 min.", "r²SCAN single point, 2 runs (20 atoms, spin-polarised, light settings): 6 s (5×5×5 k-mesh) and 14 s (108 k-points) on 16 vCPUs (Intel Xeon).", "r²SCAN relaxation (10 atoms, 300 k-points, 5 steps): 12 s on 4 vCPUs (Intel Xeon).", "r²SCAN single point with band energies (10 atoms, 320 k-points, bands at 163 k-points): 5 s on 16 vCPUs (Intel Xeon).", "Together these used 15 vCPU-minutes."]}}